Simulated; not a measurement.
{"formula": "Hf2FeCoPt2Al2", "space_group": "P-4m2", "property": "orbital make-up of the electronic states", "method": {"name": "r²SCAN, with Löwdin's projections of the states", "program": "our DFT code", "known_error": "In our tests on 61 crystals, our DFT code and VASP agreed within 0.05 eV on a centre and 1 point on a share nine times in ten, but another choice of orbitals often changes a share by 10 to 60% of itself, and typically moves a centre by 0.1 eV, or by 0.3 for an early metal's d and 0.7 for a metal's p."}, "notes": ["Our DFT code projects the states on free atoms' orbitals, made orthogonal by Löwdin's method, and our own script averages over energy, so counts and shares are approximate.", "A shell's centre is the mean energy of the middle 80% of its filled states, over all its element's atoms, and its marks are the means around their 10% and 90% points. Its count includes its share of the bonds, so a formally empty shell has one too.", "Energies are from the Fermi level, and states are counted down to −12 eV, or −17 for Hf 5d and Al 3p. A shell may have gaps between its marks, so its centre is a mean and needn't be a level. Weight in a distant band can pull a mark far out, and the centre too.", "Densities of states are of both spins, and are converged to about 5%, except beside narrow peaks and in dips. Those at the Fermi level are averaged over about 0.1 eV, so beside a steep edge they take in its tail.", "The rest of the states lies in shells that aren't named, such as most elements' outer s, or in no orbital, as between the atoms. Most metals' empty p shells aren't projected on, so their neighbours' counts and shares take in part of that weight.", "These states are calculated without spin–orbit coupling, which would split Hf 5d and Pt 5d.", "The remaining notes are on the crystal's structure and ground state.", "r²SCAN puts the magnetic metals Cr, Fe and Co too low in energy beside many of their compounds, so one that has been made can seem unstable, most of all where that element is among its competing phases.", "r²SCAN can give a metal moments that are too large, or that the real one lacks, and can choose the wrong order."], "caution": "The crystal's structure or ground state is in some doubt; see the notes after the results.", "values": {"filled_shells": {"Hf 5d": {"electrons_per_atom": 3.1, "centre_eV": -3.33, "lower_mark_eV": -6.4, "upper_mark_eV": -0.8}, "Fe 3d": {"electrons_per_atom": 7.0, "centre_eV": -1.63, "lower_mark_eV": -3.6, "upper_mark_eV": -0.5}, "Co 3d": {"electrons_per_atom": 7.8, "centre_eV": -2.51, "lower_mark_eV": -4.3, "upper_mark_eV": -1.4}, "Pt 5d": {"electrons_per_atom": 8.8, "centre_eV": -4.68, "lower_mark_eV": -5.9, "upper_mark_eV": -2.7}, "Al 3p": {"electrons_per_atom": 2.5, "centre_eV": -3.81, "lower_mark_eV": -6.8, "upper_mark_eV": -1.1}}, "states_at_the_fermi_level_per_eV_per_atom": 0.3, "mean_states_per_eV_per_atom_in_ranges_from_the_fermi_level": {"−1.5 to 0 eV": 0.65, "−0.3 to 0 eV": 0.31, "0 to 0.3 eV": 0.32, "0 to 1.5 eV": 0.41}, "shares_at_the_fermi_level_percent": {"Hf 5d": 28, "Fe 3d": 24, "Pt 5d": 15, "Al 3p": 14, "Co 3d": 6, "the rest": 12}, "states_at_the_fermi_level_per_eV_per_atom_of_its_element": {"Hf 5d": 0.34, "Fe 3d": 0.58, "Co 3d": 0.14, "Pt 5d": 0.18, "Al 3p": 0.17}}, "structure": {"cell": {"a": 4.425, "c": 6.257}, "sites": [["Hf", "2g", 0, 0.5, 0.2489], ["Fe", "1a", 0, 0, 0], ["Co", "1c", 0.5, 0.5, 0.5], ["Pt", "1b", 0.5, 0.5, 0], ["Pt", "1d", 0, 0, 0.5], ["Al", "2g", 0, 0.5, 0.7529]], "relaxed_in": "r²SCAN", "starting_structure": "a calculated one from the Open Quantum Materials Database"}, "ground_state": {"method": "r²SCAN", "program": "our DFT code", "energy_above_hull_meV_per_atom": 95, "magnetic_order": "ferrimagnetic", "kind_of_order_is_decided_in_this_method": false}, "notes_on_the_results": {"notes": ["Within 1.5 eV of the Fermi level the density of states, per eV and atom and averaged over about 0.1 eV, is highest (1.13) at the lower end of that range. Within 1.5 eV of the Fermi level it is lowest (0.30) at −0.05 eV.", "The remaining notes are on the crystal's structure and ground state.", "The magnetic order is undecided, since the lowest states are too close to rank with confidence."]}, "run_times": {"this_property": ["Our DFT code, r²SCAN single point with density of states (32 atoms, 96 k-points, 704-point k-mesh for the density of states, spin-polarised): 25 min on 16 vCPUs (Intel Xeon)."]}}